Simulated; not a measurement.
{"formula": "Li5Ni4FeO10", "space_group": "C2/m", "property": "effective masses", "method": {"name": "r²SCAN+U without spin–orbit coupling or phonons, as the bare bands' conductivity masses, averaged over each edge's carriers at 300 K", "program": "The DFT code and BoltzTraP2 26.3.1", "known_error": "We have no test on magnets, whose masses depend strongly on the functional and the U."}, "notes": ["A carrier's mass is the harmonic mean over directions.", "The distance to the next band is the least at one k-point, among the states within 0.1 eV of the edge.", "A density-of-states mass is that of one band with both spins which would hold as many carriers.", "The moments are held in their order, which a real crystal may have lost at 300 K. Another order, even of nearly the same energy, can halve or double a heavy mass.", "Values are capped at 50 mₑ. A heavier mass is only rough, and the interpolation's noise can make it far too light.", "The calculated cell is nearly 5 copies of a smaller one. That folds the bands, so the next band can be the same one, brought from another wavevector.", "These masses can depend strongly on the U, and with the same U two codes differed by a quarter in one of our tests. Real carriers in such a crystal may hop as small polarons, which are left out.", "The remaining notes are on the crystal's structure and ground state.", "In our tests on oxides, the gap in r²SCAN with a U missed measured ones by 0.5 eV on average, and was about as often too wide as too narrow.", "r²SCAN+U can choose the wrong magnetic order, or give one to a crystal that really has none.", "With a U, an order of the d orbitals can distort a crystal far more than it really does."], "caution": "Some of these results are doubtful; see the notes after them.", "structure": {"cell": {"a": 5.134, "b": 2.807, "c": 23.669, "beta": 91.68}, "sites": [["Li", "2a", 0, 0, 0], ["Li", "4i", 0.2001, 0, 0.6037], ["Li", "4i", 0.4024, 0, 0.1983], ["Ni", "4i", 0.104, 0, 0.2974], ["Ni", "4i", 0.2988, 0, 0.9009], ["Fe", "2d", 0, 0.5, 0.5], ["O", "4i", 0.0672, 0, 0.1438], ["O", "4i", 0.1619, 0, 0.4518], ["O", "4i", 0.2621, 0, 0.7472], ["O", "4i", 0.3352, 0, 0.0545], ["O", "4i", 0.4703, 0, 0.3422]], "relaxed_in": "r²SCAN+U (U = 2.4 eV on Ni and 2.5 eV on Fe)", "starting_structure": "a calculated one from the Materials Project"}, "values": {"electron_mass_mₑ": 2.0, "electron_masses_by_direction_mₑ": {"along b": 1.3, "along a": 1.4, "normal to the ab plane": 32}, "electron_density_of_states_mass_mₑ": 1.6, "effective_density_of_conduction_states_at_300_K_per_cm3": 5e+19, "distance_to_the_next_conduction_band_of_its_spin_eV": 0.06, "distance_to_the_conduction_bottom_of_the_other_spin_eV": 0.91, "hole_mass_mₑ": 1.5, "hole_masses_by_direction_mₑ": {"along a": 0.63, "along b": 2.7, "normal to the ab plane": "over 50"}, "hole_density_of_states_mass_mₑ": 1.7, "effective_density_of_valence_states_at_300_K_per_cm3": 5.6e+19, "distance_to_the_next_valence_band_of_its_spin_eV": 0.02, "distance_to_the_valence_top_of_the_other_spin_eV": 0.83}, "ground_state": {"method": "r²SCAN+U", "program": "dft", "energy_above_hull_meV_per_atom": 17, "magnetic_order": "ferromagnetic", "kind_of_order_is_decided_in_this_method": false}, "notes_on_the_results": {"notes": ["Holes: 0.63 mₑ along a, 2.70 along b and 2000 normal to the ab plane, with a harmonic mean of 1.53. Their density-of-states mass, that of one band with both spins which would hold as many carriers as all their valleys do, is 1.71 mₑ. At the edge's own wavevector, the next band of its spin lies 0.02 eV lower. Among the states within 0.1 eV of the edge, that vertical distance is no smaller. The other spin's edge lies about 0.83 eV lower.", "The gap of these bands, 0.31 eV, is well under HSE06's, 1.91, but HSE06 can overstate the gaps of such compounds, so either may be the nearer.", "The real crystal may be a metal, without these band edges.", "The remaining notes are on the crystal's structure and ground state.", "The crystal's relaxation began in space group R-3m with 20 atoms in the primitive cell, and didn't keep that symmetry.", "The magnetic order is undecided, since the lowest states are too close to rank with confidence.", "The gap depends on the order: in r²SCAN+U and on the same k-points, another state, with a net moment of 2.0 μB per formula unit, has a gap that is 0.06 eV wider."]}, "run_times": {"this_property": ["r²SCAN+U single point with band energies, 6 runs (20 atoms, 384 k-points, spin-polarised): from 33 s (bands at 1 k-point) to 58 s (bands at 257 k-points) on 16 vCPUs (Intel Xeon), summing to 4.6 min.", "BoltzTraP2, band interpolation and Boltzmann transport (20 atoms, 10 bands, 613 irreducible k-points): 14 s on 4 vCPUs (AMD EPYC).", "Together these used 74 vCPU-minutes."]}}